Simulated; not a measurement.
{"reaction": "GeCl2(NH3) → GeCl2 + NH3", "what": "Loss of NH3 from amminedichlorogermanium as a neutral molecule, in the gas", "ligands": {"NH3": "ammine"}, "about": "Each species is calculated as one uncharged molecule in vacuum, in its lowest form found, whatever its form in a real solid, liquid or vapour. Molecules are chosen to fill series, and some have never been made.", "series": ["Loss of NH3 from MCl2(NH3) as a neutral molecule, in the gas", "Loss of L from GeCl2L as a neutral molecule, in the gas"], "method": {"program": "The DFT code, in Gaussian basis sets, with all electrons and scalar relativity (X2C).", "structures": "Shapes, conformers and spins were searched with the learned potential OrbMol-v2. The lowest few of each spin were then relaxed in PBE0-D3(BJ), which also gave the harmonic vibrations. That used x2c-TZVPPall on C and H, and the energies' basis on other atoms.", "energies": "Single points on those structures, each with a search for lower electronic states, in x2c-TZVPPall (quadruple zeta from K on) with added diffuse functions, and with no counterpoise correction. Open shells are unrestricted, and so is a singlet where that lowers it. Each species has the spin that is lowest in ωB97M-V, which is the main method. ωB97M(2) is a double hybrid.", "CCSD(T)": "On restricted Hartree–Fock orbitals, in x2c-TZVPPall, plus MP2's change on going to x2c-QZVPPall with added diffuse functions. Hf to Hg instead have cc-pwCVTZ-PP and cc-pwCVQZ-PP, with core potentials. The valence is correlated, with any shells just under it, and the rest is frozen. It isn't extrapolated to a complete basis.", "thermal_terms": "An ideal gas at 1 bar, of rigid rotors with PBE0-D3(BJ)'s unscaled harmonic vibrations. The entropy of modes under about 100 cm⁻¹ is damped by Grimme's formula. Only one conformer counts, so entropies and free energies of floppy molecules are rough. All the methods share these terms, and the spin–orbit shift.", "charges_and_bond_orders": "Intrinsic charges and spin populations come from the DFT code's own form of intrinsic atomic orbitals, and bond orders are Wiberg–Mayer indices in similar orbitals.", "spin_orbit_coupling": "Only degenerate radicals' first-order lowering is counted, from their PBE0 orbitals, or for a free atom from the DFT code's built-in PBE atom."}, "check_against_measurements": "This reaction counts as unchecked, as the check had too few cases like it. On 25 measured binding enthalpies of neutral ligands (mostly CO on transition metals, and amines and ethers on group 13), ωB97M-V is off by a mean of 13 kJ/mol (12%), and misses the marks that were set beforehand.", "check_of_the_search": "Of 139 random reactions that were searched again, with 2.5 times the effort and other random starts, 0 of 263 species and 2 of 32 saddles came out over 4 kJ/mol lower. The largest fall in a barrier was 41 kJ/mol (13%). The reaction enthalpies moved by a mean of 0.1 kJ/mol (0.04%). That leaves out 1 whose repeat hadn't ended.", "products_less_reactants": {"enthalpy_at_298_K_kJ_per_mol": {"ωB97M-V": 83.8, "PBE0-D3(BJ)": 87.9, "r²SCAN-D4": 88.7, "ωB97M(2)": 83.9, "CCSD(T)": 80.4}, "agreement": "The 5 values agree on its sign. They span 8 kJ/mol, or 10% of ωB97M-V's.", "its_parts_kJ_per_mol": {"ωB97M-V electronic energy": 92.9, "spin–orbit shift": 0.0, "PBE0-D3(BJ) zero-point energy": -11.4, "heating to 298 K": 2.4}, "PBE0-D3(BJ)_entropy_at_298_K_J_per_mol_K": 133, "ωB97M-V_Gibbs_energy_at_1_bar_kJ_per_mol": {"298 K": 44, "500 K": 17, "700 K": -10}, "D3(BJ)_dispersion's_part_of_PBE0's_value_kJ_per_mol": 7.7}, "the_broken_bond_in_PBE0-D3(BJ)": {"ligand": "NH3", "distances_Å": {"Ge–N": 2.181}, "bond_order": 0.49, "relaxed_force_constant_N_per_m": 78, "ligand's_intrinsic_charge_e": 0.27, "ligand's_Bader_charge_e": 0.14, "electronic_energy_to_part_the_unrelaxed_fragments_kJ_per_mol": 103, "their_relaxation_afterwards_kJ_per_mol": {"the rest": -6, "the ligand": -1}}, "ceilings_on_the_rate": {"method": "A rough ceiling, as no path was searched: the equilibrium constant, times the rate at which the two products would rejoin if every collision of hard spheres 5 Å across did so, and at most kT/h. A barrier to rejoining, a change of spin or the need to line up makes the real rate lower, perhaps by powers of ten. It's the forward rate alone, in the high-pressure limit, so a small molecule at a reactor's pressure can be far slower, and a surface far faster. The rates aren't checked against measurements, and an error of 10 kJ/mol changes one 8-fold at 300 °C. The methods share their entropies, whose error can be tenfold too, and isn't in the spread.", "200 °C": {"log10_of_the_rate_per_s": {"ωB97M-V": 7.8, "PBE0-D3(BJ)": 7.3, "r²SCAN-D4": 7.2, "ωB97M(2)": 7.8, "CCSD(T)": 8.1}, "spread_across_methods_in_powers_of_ten": 0.9, "in_ωB97M-V": {"set_by": "the products' parting", "ΔH_kJ_per_mol": 82, "log10_of_the_prefactor_of_exp(−ΔH/RT)_per_s": 16.8}}, "300 °C": {"log10_of_the_rate_per_s": {"ωB97M-V": 9.3, "PBE0-D3(BJ)": 9.0, "r²SCAN-D4": 8.9, "ωB97M(2)": 9.3, "CCSD(T)": 9.7}, "spread_across_methods_in_powers_of_ten": 0.8, "in_ωB97M-V": {"set_by": "the products' parting", "ΔH_kJ_per_mol": 81, "log10_of_the_prefactor_of_exp(−ΔH/RT)_per_s": 16.7}}, "400 °C": {"log10_of_the_rate_per_s": {"ωB97M-V": 10.4, "PBE0-D3(BJ)": 10.1, "r²SCAN-D4": 10.1, "ωB97M(2)": 10.4, "CCSD(T)": 10.7}, "spread_across_methods_in_powers_of_ten": 0.6, "in_ωB97M-V": {"set_by": "the products' parting", "ΔH_kJ_per_mol": 80, "log10_of_the_prefactor_of_exp(−ΔH/RT)_per_s": 16.6}}}, "species": [{"species": "GeCl2(NH3)", "name": "amminedichlorogermanium", "formula": "H3Cl2GeN", "spin": "singlet", "starts_relaxed": {"by the learned potential": 40, "by DFT, until clearly higher": 4}, "in_PBE0-D3(BJ)": {"bonds_to_the_centre": [{"ligand": "Cl", "count": 2, "distances_Å": {"Ge–Cl": 2.247}, "bond_order": 0.86, "relaxed_force_constant_N_per_m": 160, "ligand's_intrinsic_charge_e": -0.41}, {"ligand": "NH3", "count": 1, "distances_Å": {"Ge–N": 2.181}, "bond_order": 0.49, "relaxed_force_constant_N_per_m": 78, "ligand's_intrinsic_charge_e": 0.27}], "angles_degrees": {"Cl–Ge–Cl": [100], "Cl–Ge–N": [86, 87]}, "centre's_charge_e": {"intrinsic": 0.54, "Bader": 1.13}, "dipole_moment_D": 5.5, "highest_filled_level_eV": -7.18, "orbital_gap_eV": 6.04, "zero_point_energy_kJ_per_mol": 107.6, "entropy_at_298_K_J_per_mol_K": 355, "strongest_harmonic_infrared_bands_[cm⁻¹,km/mol]": [[336, 102], [640, 44], [1206, 156], [1632, 62], [3610, 45]], "atoms_Å": "Ge 0.000 0.000 0.000; Cl -0.630 1.559 -1.491; Cl 0.665 -1.622 -1.405; N 2.014 0.813 -0.200; H 2.098 1.753 0.171; H 2.725 0.219 0.212; H 2.160 0.845 -1.204"}}, {"species": "GeCl2", "name": "germanium dichloride", "formula": "Cl2Ge", "spin": "singlet", "spins_tried": ["singlet", "triplet"], "starts_relaxed": {"by the learned potential": 14, "by DFT, until clearly higher": 7}, "in_PBE0-D3(BJ)": {"bonds_to_the_centre": [{"ligand": "Cl", "count": 2, "distances_Å": {"Ge–Cl": 2.182}, "bond_order": 1.04, "relaxed_force_constant_N_per_m": 213, "ligand's_intrinsic_charge_e": -0.31}], "angles_degrees": {"Cl–Ge–Cl": [100]}, "centre's_charge_e": {"intrinsic": 0.61, "Bader": 1.14}, "dipole_moment_D": 2.1, "highest_filled_level_eV": -8.22, "orbital_gap_eV": 5.13, "zero_point_energy_kJ_per_mol": 5.6, "entropy_at_298_K_J_per_mol_K": 296, "strongest_harmonic_infrared_bands_[cm⁻¹,km/mol]": [[155, 2], [380, 124], [403, 49]], "atoms_Å": "Ge 0.000 0.000 0.000; Cl 1.237 0.302 -1.771; Cl 1.312 -1.291 1.171"}}, {"species": "NH3", "name": "ammonia", "formula": "H3N", "smiles": "N", "spin": "singlet"}], "run_times": ["search over shapes, conformers and spins, with the learned potential OrbMol-v2, 3 runs (3 to 7 atoms): 11 to 38 s each on 4 vCPUs (AMD EPYC).", "PBE0-D3(BJ) relaxations and vibrations, in the DFT code, 3 runs (3 to 7 atoms): 7 to 336 s each on 4 vCPUs (AMD EPYC).", "single points in four functionals, with PBE0's charges and bond orders, in the DFT code, 3 runs (3 to 7 atoms): 13 to 103 s each on 4 vCPUs (AMD EPYC).", "CCSD(T) in a triple-zeta basis, and MP2 in a quadruple-zeta one, in the DFT code (7 atoms): 33 s on 8 vCPUs (AMD EPYC).", "CCSD(T) in a triple-zeta basis, and MP2 in a quadruple-zeta one, in the DFT code, 2 runs (3 to 4 atoms): 3 to 6 s each on 4 vCPUs (AMD EPYC).", "PBE0-D3(BJ) single points of the two unrelaxed fragments, in the DFT code (3 atoms): 6 s on 4 vCPUs (AMD EPYC)."]}